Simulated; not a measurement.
{"formula": "Cu3V4S8", "space_group": "Cm", "property": "pair of antisites", "of": {"defect": "Cu and V on each other's sites", "charge": 0}, "method": {"name": "r²SCAN supercell, relaxed in a fixed cell", "program": "dft", "known_error": "It wasn't checked against measurement; in our tests larger cells changed it by up to 0.52 eV, and may change it by more where the two atoms aren't neighbours or leave their sites."}, "notes": ["Two nearby atoms of unlike elements, from among Cu and V, were exchanged in a ferromagnetic supercell of 60 atoms that repeats every 10.0 Å, and all atoms were relaxed in the fixed cell.", "An element's sites are numbered in the order in which the structure lists them.", "The remaining notes are on the crystal's structure and ground state.", "Without a U, r²SCAN can turn an insulating sulfide or selenide with moments into a metal, as r²SCAN did GaV₄S₈ in our tests, though most such metals had no gap in HSE06 either.", "r²SCAN can give a metal moments that are too large, or that the real one lacks, and can choose the wrong order."], "caution": "The crystal's structure or ground state is in some doubt; see the notes after the results.", "values": {"energy_to_exchange_two_nearby_atoms_eV": 1.0}, "structure": {"cell": {"a": 12.193, "b": 6.906, "c": 7.264, "beta": 123.8}, "sites": [["Cu", "2a", 0, 0, 0], ["Cu", "4b", 0.2412, 0.2444, 0.0008], ["V", "2a", 0.3554, 0, 0.5824], ["V", "2a", 0.8371, 0, 0.5677], ["V", "4b", 0.1092, 0.2765, 0.561], ["S", "2a", 0.0912, 0, 0.7892], ["S", "2a", 0.1183, 0, 0.3636], ["S", "2a", 0.6056, 0, 0.3193], ["S", "2a", 0.5984, 0, 0.8072], ["S", "4b", 0.3479, 0.2494, 0.8139], ["S", "4b", 0.3691, 0.2474, 0.365]], "relaxed_in": "r²SCAN", "starting_structure": "a measured one from the Crystallography Open Database"}, "ground_state": {"method": "r²SCAN", "program": "dft", "energy_above_hull_meV_per_atom": 73, "magnetic_order": "ferromagnetic", "kind_of_order_is_decided_in_this_method": false}, "notes_on_the_results": {"notes": ["The cheapest pair is Cu1–V2 (2.62 Å), whose exchange takes 1.00 eV.", "The mean distance to the atoms that were nearest to each site goes from 2.30 to 2.29 Å with V on Cu1's site (4 S) and from 2.48 to 2.58 Å with Cu on V2's site (1 V and 6 S, which end at 2.26 to 3.02 Å). Those atoms are each site's nearest before the swap, and needn't be so afterwards.", "The exchanged atoms' moments: V +1.6 μB, against +1.6 on its own site. Each is counted in a sphere whose size follows the atom's shortest bond, so part of a change can come from that.", "The swap is set against the supercell relaxed without it, which lies 0.11 eV under the undistorted crystal. A learned potential (PET-OMat) finds the crystal itself ready to distort, as DFT does, so DFT started from the undistorted crystal. Other minima weren't looked for, and one may be lower. Also relaxed: Cu2–V3 (2.67 Å), 0.02 eV higher; Cu2–V2 (4.30 Å), 0.31 eV higher; Cu1–V3 (4.28 Å), 0.38 eV higher; Cu1–V3 (4.51 Å), 0.40 eV higher; Cu2–V2 (4.45 Å), 0.43 eV higher; Cu1–V3 (4.00 Å), 0.45 eV higher; Cu2–V2 (4.01 Å), 0.52 eV higher; Cu1–V1 (4.28 Å), 0.55 eV higher; Cu2–V1 (4.31 Å), 0.56 eV higher; Cu2–V1 (4.33 Å), 0.57 eV higher; Cu2–V1 (4.01 Å), 0.61 eV higher; Cu1–V1 (4.03 Å), 0.64 eV higher. Part of that comparison is only on the relaxation's coarser k-points.", "The remaining notes are on the crystal's structure and ground state.", "Its volume ends 6% larger than in the measured structure from which it began, which is beyond the usual error.", "The magnetic order is undecided, since the lowest states are too close to rank with confidence."]}, "run_times": {"this_property": ["The learned potential PET-OMat, relaxations of a supercell with an antisite pair (60 atoms, 13 defect positions): 31 s on 16 vCPUs (AMD EPYC).", "r²SCAN relaxation in a fixed cell, 14 runs (60 atoms, 16 k-points, spin-polarised): from 2.0 min (7 steps) to 8.5 min (10 steps) on 16 vCPUs, summing to 62 min.", "r²SCAN single point, 43 runs (spin-polarised): from 44 s (60 atoms, 16 k-points) to 16 min (60 atoms, 144 k-points) on 16 vCPUs, summing to 90 min.", "r²SCAN single point (15 atoms, 4×4×4 k-mesh, spin-polarised): 32 s on 4 vCPUs (AMD EPYC).", "Together these used 41 vCPU-hours.", "Its runs, timed or not, include those on the perfect crystal."]}}